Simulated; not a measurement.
{"formula": "BaAg2SnSe4", "space_group": "I222", "property": "effective masses", "method": {"name": "r²SCAN+rVV10 without spin–orbit coupling or phonons, as the bare bands' conductivity masses, averaged over each edge's carriers at 300 K", "program": "The DFT code and BoltzTraP2 26.3.1"}, "notes": ["A carrier's mass is the harmonic mean over directions.", "The distance to the next band is the least at one k-point, among the states within 0.1 eV of the edge.", "Coordinates of k are in the reciprocal axes of the conventional cell.", "The remaining notes are on the crystal's structure and ground state.", "r²SCAN+rVV10 puts Cu's and Ag's filled d levels too high, so such a compound's gap is typically 0.6 to 1.1 eV too narrow, and can close."], "caution": "Some of these results are doubtful; see the notes after them.", "structure": {"cell": {"a": 7.14, "b": 7.463, "c": 8.339}, "sites": [["Ag", "4i", 0, 0, 0.3208], ["Ba", "2b", 0.5, 0, 0], ["Sn", "2d", 0, 0.5, 0], ["Se", "8k", 0.205, 0.3019, 0.1738]], "relaxed_in": "r²SCAN+rVV10", "starting_structure": "a measured one from the Crystallography Open Database"}, "values": {"electron_mass_mₑ": 0.28, "electron_masses_by_direction_mₑ": {"along a": 0.19, "along b": 0.29, "along c": 0.46}, "electron_density_of_states_mass_mₑ": 0.28, "effective_density_of_conduction_states_at_300_K_per_cm3": 3.8e+18, "conduction_bottom_at": "Γ", "distance_to_the_next_conduction_band_eV": 1.45, "hole_mass_mₑ": 0.38, "hole_masses_by_direction_mₑ": {"along b": 0.28, "along a": 0.34, "along c": 0.69}, "hole_density_of_states_mass_mₑ": 0.39, "effective_density_of_valence_states_at_300_K_per_cm3": 6.1e+18, "valence_top_at": "zone-boundary point k = (0, 0, 1)", "distance_to_the_next_valence_band_eV": 1.76}, "ground_state": {"method": "r²SCAN+rVV10", "program": "dft", "energy_above_hull_meV_per_atom": 0, "magnetic_order": "none"}, "notes_on_the_results": {"notes": ["The gap of these bands, 0.38 eV, is well under HSE06's with spin–orbit coupling, 0.86, so a light band's mass is probably too light."], "on_the_method": {"known_error": "These bands' gap is far from HSE06's, which our tests don't cover, and a light band's mass can then be off by a factor of two or more."}}, "run_times": {"this_property": ["r²SCAN+rVV10 single point with band energies (8 atoms, 108 k-points, bands at 51 k-points): 27 s on 4 vCPUs (AMD EPYC).", "r²SCAN+rVV10 single point with band energies, 5 runs (8 atoms, 108 k-points): from 14 s (bands at 208 k-points) to 19 s (bands at 320 k-points) on 16 vCPUs (AMD EPYC), summing to 80 s.", "BoltzTraP2, band interpolation and Boltzmann transport (8 atoms, 2 bands, 537 irreducible k-points): 12 s on 4 vCPUs (AMD EPYC).", "Together these used 24 vCPU-minutes."]}}